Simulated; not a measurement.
{"formula": "Ag3ClF2", "space_group": "Pmmn", "property": "relaxed structure and formation energy", "method": {"name": "r²SCAN", "program": "dft", "known_error": "On oxides and halides in our tests, it missed measured formation enthalpies by 0.07 eV per atom and volumes by 1% on average. Its competing phases and elements may have used any of our builds. Put on one zero, their energies agreed within 0.13 meV per atom in nine of ten, but about one magnetic run in fifty ended in another state."}, "notes": ["The hull is built from a list of measured and predicted phases of these elements, in the same method. Most of those were relaxed by a learned potential and then loosely by DFT, which in a few left the potential's cell as it was.", "In our tests the cohesive energies of 22 transition metals missed by 0.4 eV per atom on average, and a compound carries its elements' errors in proportion.", "A label such as Ag1 counts that element's sites, in the structure's order.", "The formation energy is relative to fcc Ag, Cl₂ molecules and F₂ molecules.", "Our list of phases has no other structure of this formula, so none was compared.", "r²SCAN puts Cu's and Ag's filled d levels too high, so such a compound's gap is typically 1 to 2 eV too narrow, and can close."], "caution": "Some of these results are doubtful; see the notes after them.", "values": {"formation_energy_eV_per_atom": -0.984, "energy_above_hull_meV_per_atom": 3, "cohesive_energy_eV_per_atom": 2.93, "band_gap_eV": 0.49, "gap_is_direct": false, "least_direct_gap_eV": 0.82, "density_g_per_cm3": 6.61, "volume_Å3_per_atom": 16.64, "magnetic_order": "none", "dimensions_of_bonding": 3, "is_polar": false, "nearest_neighbours_Å": {"Ag–F": 2.36, "Ag–Cl": 2.56}, "neighbours": {"Ag1": "4 F (2 at 2.53 and 2 at 2.54 Å), 2 Cl at 2.56 Å and 2 Ag at 3.14 Å [AgF₄Cl₂ octahedron, angles 83 to 97°]", "Ag2": "4 F (1 at 2.36, 1 at 2.42 and 2 at 2.59 Å), 2 Cl at 2.70 and 2.81 Å and 1 Ag at 3.14 Å [AgF₄Cl₂ octahedron, angles 82 to 105°]", "Cl": "6 Ag (2 at 2.56, 2 at 2.70 and 2 at 2.81 Å)", "F": "6 Ag at 2.36 to 2.59 Å"}, "lowest_mixture_of_other_formulas": [{"formula": "AgF", "space_group": "P6_3/mmc", "share_of_atoms": 0.667, "formation_energy_eV_per_atom": -1.159, "structure_is_from": "our own calculations"}, {"formula": "AgCl", "space_group": "Fm-3m", "share_of_atoms": 0.333, "formation_energy_eV_per_atom": -0.642, "structure_is_from": "the Materials Project"}], "energy_above_that_mixture_meV_per_atom": 3}, "structure": {"origin_choice": 2, "cell": {"a": 5.122, "b": 10.284, "c": 3.79}, "sites": [["Ag", "2a", 0.25, 0.25, 0.2231], ["Ag", "4e", 0.25, 0.5556, 0.2326], ["Cl", "2b", 0.25, 0.75, 0.7528], ["F", "4e", 0.25, 0.0863, 0.7234]], "relaxed_in": "r²SCAN", "before_relaxation": {"source": "a calculated one from the Open Quantum Materials Database", "space_group": "Pmmn", "origin_choice": 2, "cell": {"a": 5.091, "b": 10.361, "c": 3.771}, "sites": [["Ag", "2a", 0.25, 0.25, 0.1684], ["Ag", "4e", 0.25, 0.5563, 0.2031], ["Cl", "2b", 0.25, 0.75, 0.771], ["F", "4e", 0.25, 0.0887, 0.6694]]}}, "notes_on_the_results": {"notes": ["DFT reaches this structure both by itself and after a learned potential has taken the relaxation's first steps. No distortion of lower symmetry was looked for, except any that an order of spins or orbitals brings, so the crystal may be unstable against one.", "With a gap as narrow as this crystal's, r²SCAN can put the wrong valley lowest, as it does in Ge.", "Through its 2 Cl and 4 F, each Ag shares edges with 12 Ag, and corners with 6 Ag (Ag–F/Cl–Ag 164 to 178°).", "The AgF in the mixture lies 20 meV per atom below a measured form, which is in space group Fm-3m (COD 9008598).", "No lower state came from starting with parallel or opposed spins.", "The band gap is indirect, from a point near k = (0.5, 0.49, 0.36) to Γ. The least direct gap lies at Γ. Here k is in the reciprocal axes of the conventional cell."]}, "run_times": {"relaxation_and_ground_state": ["The learned potential PET-MAD, first guess at the structure, which DFT may not use (12 atoms): 9 s on 4 vCPUs (Intel Xeon).", "r²SCAN single point, 7 runs (12 atoms): from 3 s (64 k-points, light settings) to 20 s (48 k-points, spin-polarised) on 4 vCPUs, summing to 64 s.", "r²SCAN single point (24 atoms, 32 k-points, spin-polarised, light settings): 4 s on 16 vCPUs (AMD EPYC).", "r²SCAN relaxation, 2 runs (12 atoms): 11 s (48 k-points, 6 steps) and 19 s (80 k-points, 10 steps) on 4 vCPUs (AMD EPYC).", "r²SCAN relaxation (12 atoms, 180 k-points, 2 steps): 4 s on 16 vCPUs (AMD EPYC).", "r²SCAN single point with band energies (12 atoms, 126 k-points, bands at 131 k-points): 9 s on 16 vCPUs (Intel Xeon).", "r²SCAN single point with band energies, 2 runs (12 atoms, 126 k-points): 8 s (bands at 10 k-points) and 17 s (bands at 14 k-points) on 4 vCPUs.", "Together these used 13 vCPU-minutes."]}}